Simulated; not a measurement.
{"formula": "Cu2BeSiTe4", "space_group": "I-42m", "property": "electronic permittivity and Born charges", "method": {"name": "HSE06 perturbation theory, with the ions held, on the structure from r²SCAN+rVV10", "program": "dft", "known_error": "In our tests of HSE06 on 19 crystals without moments, the electronic permittivity was typically 2% from the measured one, and at worst 35% too low."}, "notes": ["The structure's stability wasn't tested in HSE06.", "The remaining notes are on the crystal's structure and ground state.", "The ground state's two gaps alone don't show whether spin–orbit coupling has inverted the bands.", "r²SCAN+rVV10 puts Cu's and Ag's filled d levels too high, so such a compound's gap is typically 0.6 to 1.1 eV too narrow, and can close.", "With spin–orbit coupling a gap in r²SCAN+rVV10 is usually too narrow, unless the bands are inverted, so it needn't be nearer the real one than the gap without."], "caution": "Some of these results are doubtful; see the notes after them.", "values": {"electronic_permittivity": null, "refractive_index": null, "principal_refractive_indices": null, "birefringence": null, "reflectance_below_the_gap": null, "electronic_polarisability_Å3_per_formula_unit": null, "electronic_permittivity_tensor": null, "born_charges_e": null}, "structure": {"cell": {"a": 5.786, "c": 11.838}, "sites": [["Cu", "4d", 0, 0.5, 0.25], ["Be", "2a", 0, 0, 0], ["Si", "2b", 0, 0, 0.5], ["Te", "8i", 0.244, 0.244, 0.1245]], "relaxed_in": "r²SCAN+rVV10", "starting_structure": "a calculated one, made by putting other elements into a structure from the Materials Project or the Crystallography Open Database and relaxing it with the learned potential PET-OMat"}, "ground_state": {"method": "r²SCAN+rVV10", "program": "dft", "energy_above_hull_meV_per_atom": 33, "magnetic_order": "none"}, "notes_on_the_results": {"notes": ["The numbers that follow are only as calculated, and are too unsure to count as results. The response to a field didn't converge with the k-points of our usual mesh, and no finer one was run.", "Electronic permittivity ε∞, with the ions held: 8.14 in the plane of a and b and 8.64 along c, with a mean of 8.31. Well below the gap and above the vibrations, the mean gives a refractive index of 2.882, and the birefringence is 0.087, with the higher index for a field along c.", "Born charges in e, as means over directions: Cu +0.64, Be +1.62 (principal values +1.21, +1.83 and +1.83), Si +2.19, Te −1.28 (principal values −1.91, −1.13 and −0.78).", "Where the gap without exact exchange is narrow or closed, as it is here, HSE06's electronic permittivity can be far off.", "Spin–orbit coupling more than halves the gap in r²SCAN+rVV10, so these values, which leave it out, may be far off."]}, "run_times": {"this_property": ["HSE06 single point (8 atoms, 36 k-points): 17 s on 16 vCPUs (AMD EPYC).", "HSE06 DFPT permittivity and Born charges with their ground state (8 atoms, 36 k-points): 14 min on 16 vCPUs (AMD EPYC).", "Together these used 3.8 vCPU-hours."]}}